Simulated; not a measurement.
{"formula": "Cs3La2NpTe6", "space_group": "C2/m", "property": "electric field gradients and quadrupole couplings", "method": {"name": "r²SCAN+rVV10", "program": "dft", "known_error": "In our tests on 74 crystals, none a known magnet or with a U, 83 quadrupole couplings lay typically 10% from the measured ones, but small ones can be far off, and in four salts with nearly degenerate d orbitals Fe's Mössbauer splittings were mostly 1.6 to 3 times too large."}, "notes": ["The gradients are for atoms at rest. Vzz is the tensor's principal value of largest size. A coupling is the size of eQVzz/h, for the isotope's tabulated quadrupole moment Q (Stone, IAEA, INDC(NDS)-0833, 2021). A site's number counts its element's sites in the structure's order.", "Spin–orbit coupling is left out, which can move the gradients at and beside Np and Te. In our tests it moved some heavy elements' by next to nothing, and Bi's in Bi₂Se₃ by over half.", "The gradients are those of the magnetic state, whose order, uneven filling of the orbitals or slight distortion can give a site a gradient or an asymmetry that the structure's symmetry forbids. Where it makes a site's atoms differ, the largest is given. An NQR line leaves out the hyperfine field of that order, which would split it.", "The remaining notes are on the crystal's structure and ground state.", "A partly filled 5f shell has several states in r²SCAN, and a calculation can end in one that is up to 0.1 eV per atom above the lowest, with another gap and another ranking of the magnetic orders.", "The ground state's moments on neptunium are the spins alone, without the orbital moments that spin–orbit coupling brings. The real moments on neptunium, and their order, may be quite different, or they may vanish.", "Spin–orbit coupling, which is left out, splits the 5f bands of neptunium, and may change the band gap markedly.", "With moments on an open 5f shell, the gap in r²SCAN+rVV10 was typically one to two thirds of HSE06's in our tests, both without spin–orbit coupling, which may narrow them.", "r²SCAN+rVV10 can choose the wrong magnetic order, or give one to a crystal that really has none."], "caution": "The crystal's structure or ground state is in some doubt; see the notes after the results.", "structure": {"cell": {"a": 8.139, "b": 14.071, "c": 9.26, "beta": 106.94}, "sites": [["Cs", "2a", 0, 0, 0], ["Cs", "4g", 0, 0.3316, 0], ["La", "4h", 0, 0.1663, 0.5], ["Np", "2d", 0, 0.5, 0.5], ["Te", "4i", 0.2375, 0, 0.6981], ["Te", "8j", 0.2303, 0.336, 0.6974]], "relaxed_in": "r²SCAN+rVV10", "starting_structure": "a calculated one from the Alexandria database"}, "values": {"sites": {"Cs1": {"Vzz_1e21_V_per_m2": -8.48, "asymmetry": 0.0, "isotope": "133Cs", "quadrupole_coupling_size_MHz": 0.703, "highest_NQR_line_MHz": 0.151}, "Cs2": {"Vzz_1e21_V_per_m2": -8.37, "asymmetry": 0.0, "isotope": "133Cs", "quadrupole_coupling_size_MHz": 0.694, "highest_NQR_line_MHz": 0.149}, "La": {"Vzz_1e21_V_per_m2": 2.23, "asymmetry": 0.13, "Vzz_axis": "at 57° to its shortest bond (to Te)", "isotope": "139La", "quadrupole_coupling_size_MHz": 11.1, "highest_NQR_line_MHz": 2.38}, "Np": {"Vzz_1e21_V_per_m2": null}, "Te1": {"Vzz_1e21_V_per_m2": 1.19, "asymmetry": 0.32}, "Te2": {"Vzz_1e21_V_per_m2": 0.76, "asymmetry": 0.4}}}, "ground_state": {"method": "r²SCAN+rVV10", "program": "dft", "energy_above_hull_meV_per_atom": 0, "magnetic_order": "ferromagnetic", "kind_of_order_is_decided_in_this_method": false}, "notes_on_the_results": {"notes": ["In 10²¹ V/m², Vzz comes out as +4.5 (asymmetry 0.74) at Np. That isn't given as a value, since the f shell may be partly filled, and this calculation can't be relied on for which of its orbitals are filled.", "The remaining notes are on the crystal's structure and ground state.", "The magnetic order is undecided, since the lowest states are too close to rank with confidence. The spins lie 8.1 Å or more apart and hardly couple, so they would be paramagnetic at all but the lowest temperatures.", "The gap depends on the order: in r²SCAN+rVV10 and on the same k-points, another state, with opposed spins and no net moment, has a gap that is 0.13 eV wider."]}, "run_times": {"this_property": ["r²SCAN+rVV10 single point with electric field gradients (12 atoms, 96 k-points, spin-polarised): 3.1 min on 16 vCPUs (Intel Xeon)."]}}